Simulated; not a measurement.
{"formula": "NaCaB5O6(OH)6·5H2O", "space_group": "P-1", "property": "relaxed structure and ground state", "method": {"name": "SCAN", "program": "VASP 6.6.1", "in_general": "The crystal is relaxed with density functional theory in VASP, a plane-wave PAW code, using SCAN, a meta-GGA functional, with spin. DFT starts from a learned potential's guess (PET-MAD or PET-OMat) where that lies near the starting structure, and from the starting structure too where the guess goes far. A few collinear magnetic orders are tried wherever a moment survives, and the relaxation keeps the starting symmetry unless such an order lowers it. All this is at 0 K, for perfectly ordered crystals, without zero-point energy, spin–orbit coupling, a Hubbard U or long-range dispersion forces. VASP gives the energies, forces and stresses, and our own optimiser moves the atoms and the cell, with the stress corrected for the finite cutoff."}, "values": {"volume_Å3_per_atom": 8.25, "density_g_per_cm3": 2.04, "formation_energy_eV_per_atom": -1.752, "band_gap_eV": 5.81, "least_direct_gap_eV": 5.86, "magnetic_order": "none"}, "structure": {"cell": {"a": 6.58, "b": 8.693, "c": 12.695, "alpha": 105.31, "beta": 90.34, "gamma": 108.74}, "sites": [["Na", "2i", 0.2463, 0.4739, 0.001], ["Ca", "2i", 0.3021, 0.1424, 0.5267], ["H", "2i", 0.0289, 0.7858, 0.5529], ["H", "2i", 0.0937, 0.5821, 0.8423], ["H", "2i", 0.0672, 0.0818, 0.7092], ["H", "2i", 0.0984, 0.0985, 0.9193], ["H", "2i", 0.1252, 0.1459, 0.1088], ["H", "2i", 0.1156, 0.3998, 0.3244], ["H", "2i", 0.1314, 0.8216, 0.8175], ["H", "2i", 0.1842, 0.433, 0.6318], ["H", "2i", 0.2977, 0.0735, 0.7303], ["H", "2i", 0.3375, 0.1885, 0.9725], ["H", "2i", 0.2886, 0.5784, 0.4803], ["H", "2i", 0.3232, 0.8015, 0.0906], ["H", "2i", 0.3289, 0.7949, 0.9636], ["H", "2i", 0.4304, 0.5347, 0.6442], ["H", "2i", 0.3946, 0.3606, 0.8033], ["H", "2i", 0.4932, 0.4454, 0.1791], ["B", "2i", 0.1012, 0.65, 0.2271], ["B", "2i", 0.2193, 0.7638, 0.427], ["B", "2i", 0.2113, 0.1899, 0.2751], ["B", "2i", 0.3322, 0.9493, 0.2991], ["B", "2i", 0.4274, 0.8233, 0.7708], ["O", "2i", 0.004, 0.4821, 0.8636], ["O", "2i", 0.0606, 0.1128, 0.1725], ["O", "2i", 0.073, 0.8403, 0.4944], ["O", "2i", 0.0914, 0.6257, 0.3292], ["O", "2i", 0.1485, 0.3173, 0.3534], ["O", "2i", 0.1885, 0.1885, 0.9814], ["O", "2i", 0.2094, 0.7997, 0.2086], ["O", "2i", 0.2094, 0.0642, 0.3312], ["O", "2i", 0.2212, 0.146, 0.7124], ["O", "2i", 0.241, 0.7616, 0.8176], ["O", "2i", 0.3201, 0.4314, 0.6018], ["O", "2i", 0.3369, 0.6995, 0.4923], ["O", "2i", 0.3802, 0.8979, 0.3935], ["O", "2i", 0.3921, 0.7693, 0.0233], ["O", "2i", 0.4319, 0.2647, 0.2413], ["O", "2i", 0.4651, 0.9689, 0.7427], ["O", "2i", 0.4835, 0.4647, 0.8567]], "relaxed_in": "SCAN", "starting_structure": "a measured one from the Crystallography Open Database", "before_relaxation": {"space_group": "P-1", "cell": {"a": 6.678, "b": 8.816, "c": 12.87, "alpha": 104.98, "beta": 90.36, "gamma": 109.05}, "sites": [["Na", "2i", 0.2438, 0.4774, 0.0015], ["Ca", "2i", 0.3042, 0.1422, 0.5256], ["H", "2i", 0.025, 0.807, 0.545], ["H", "2i", 0.078, 0.555, 0.842], ["H", "2i", 0.088, 0.092, 0.718], ["H", "2i", 0.113, 0.12, 0.931], ["H", "2i", 0.122, 0.134, 0.127], ["H", "2i", 0.128, 0.379, 0.331], ["H", "2i", 0.147, 0.811, 0.813], ["H", "2i", 0.229, 0.439, 0.627], ["H", "2i", 0.285, 0.086, 0.73], ["H", "2i", 0.294, 0.192, 0.973], ["H", "2i", 0.302, 0.603, 0.478], ["H", "2i", 0.336, 0.798, 0.078], ["H", "2i", 0.338, 0.809, 0.979], ["H", "2i", 0.418, 0.513, 0.634], ["H", "2i", 0.421, 0.392, 0.816], ["H", "2i", 0.487, 0.445, 0.165], ["B", "2i", 0.1005, 0.6536, 0.23], ["B", "2i", 0.2166, 0.7656, 0.4263], ["B", "2i", 0.2179, 0.1891, 0.276], ["B", "2i", 0.3315, 0.9494, 0.2998], ["B", "2i", 0.4276, 0.8263, 0.7697], ["O", "2i", 0.0025, 0.4776, 0.8597], ["O", "2i", 0.0631, 0.1132, 0.1772], ["O", "2i", 0.0735, 0.842, 0.4932], ["O", "2i", 0.0888, 0.6299, 0.3308], ["O", "2i", 0.1639, 0.3183, 0.3531], ["O", "2i", 0.185, 0.1925, 0.9794], ["O", "2i", 0.2071, 0.8015, 0.211], ["O", "2i", 0.216, 0.065, 0.3323], ["O", "2i", 0.224, 0.1462, 0.7106], ["O", "2i", 0.2405, 0.7617, 0.813], ["O", "2i", 0.3302, 0.4293, 0.6021], ["O", "2i", 0.3317, 0.7008, 0.4915], ["O", "2i", 0.3792, 0.8976, 0.3934], ["O", "2i", 0.3893, 0.7748, 0.0235], ["O", "2i", 0.4333, 0.2591, 0.2398], ["O", "2i", 0.4664, 0.9711, 0.7424], ["O", "2i", 0.487, 0.4707, 0.8586]]}}, "measured": ["Measured at an unlisted temperature: a = 6.678 Å, b = 8.816 Å, c = 12.870 Å, α = 104.98°, β = 90.36° and γ = 109.05° (Ghose et al., American Mineralogist 63, 160, 1978; COD 9000600). The relaxed volume is 4.1% smaller. In the measured cell, the relaxed fractional coordinates put every atom but H within 0.10 Å of its measured place, and every H within 0.31 Å. A measured place of H is often rough, above all where it was found with X-rays, which hardly see H and put it too near the atom that it is bonded to."], "notes_on_the_results": {"notes": ["Relaxed NaCaB₅O₆(OH)₆·5H₂O: space group P-1, 80 atoms in the primitive cell, 8.25 Å³ per atom, 2.04 g/cm³", "Neighbours: Na has 6 O at 2.33 to 2.43 Å [NaO₆ octahedron, angles 82 to 106°]. Ca has 8 O at 2.38 to 2.54 Å [1 more O at 3.30 Å]. H1, H3, H4, H5, H8, H13, H14, H15 and H16 have 1 O at 0.97 to 0.98 Å, and face 1 O at 1.78 to 1.90 Å (O–H···O 155 to 176°). H2, H7, H9, H10 and H12 have 1 O at 0.99 to 1.02 Å, and face 1 O at 1.54 to 1.70 Å (O–H···O 162 to 175°). H6 has 1 O at 0.97 Å, and faces 1 O at 2.01 Å (O–H···O 156°). H11 has 1 O at 0.97 Å, and faces 1 O at 2.29 Å (O–H···O 128°). B1 and B5 have 3 O at 1.35 to 1.38 Å. B2, B3 and B4 have 4 O at 1.45 to 1.50 Å. O1 has 1 H at 0.99 Å, 1 B at 1.38 Å and 2 Na at 2.39 and 2.43 Å. O2, O5 and O10 have 1 H at 0.97 to 1.02 Å and 1 B at 1.38 to 1.49 Å. O3 has 1 H at 0.98 Å, 1 B at 1.49 Å and 2 Ca at 2.49 and 2.54 Å. O4, O7, O15 and O16 have 2 B at 1.35 to 1.50 Å (120 to 123° apart). O6 and O14 have 2 H at 0.97 to 0.99 Å (106 to 110° apart) and 1 Na at 2.33 to 2.37 Å. O8 has 2 B at 1.45 and 1.46 Å (123° apart) and 1 Ca at 2.41 Å. O9 and O11 have 2 H at 0.97 to 0.99 Å (105 to 106° apart) and 1 Ca at 2.40 to 2.41 Å. O12 has 1 H at 0.97 Å, 1 B at 1.45 Å and 1 Ca at 2.38 Å. O13 has 2 B at 1.45 and 1.46 Å (121° apart) and 2 Ca at 2.48 and 2.54 Å. O17 has 2 H at 0.98 Å (106° apart) and 2 Na at 2.36 and 2.42 Å (Na–O–Na 85°). The shortest Na–Na distance is 3.22 Å and Ca–Ca 3.89 Å.", "The strongest bonds, judged by their lengths, form layers, and the shortest contact between those is H–O at 1.66 Å. Between atoms other than H it is O–O at 2.65 Å.", "DFT ends in this structure both from the starting structure and from a learned potential's guess.", "Formation energy: −1.752 eV per atom, from bcc Na (space group Im-3m), fcc Ca (space group Fm-3m), H₂ molecules, α-rhombohedral B (space group R-3m) and O₂ molecules.", "Magnetism: no moments survive from a start with parallel spins.", "Band gap (SCAN): 5.81 eV, indirect, from the zone-boundary point k = (0, 0.5, −0.5) to Γ. The least direct gap is 5.86 eV, at Γ. Here k is in the reciprocal axes of the conventional cell."]}, "run_times": {"this_calculation": ["The learned potential PET-MAD, first guess at the structure, which DFT may not use (80 atoms): 41 s on 4 vCPUs (AMD EPYC).", "VASP, SCAN single point, 2 runs (80 atoms, 8 k-points, spin-polarised, light settings): 13 to 17 min each on 16 vCPUs (AMD EPYC).", "The learned potential PET-OMat, finite-difference Hessian to precondition DFT's relaxation, 4 runs (80 atoms): 43 to 51 s each on 4 vCPUs (Intel Xeon), summing to 3.1 min.", "VASP, SCAN relaxation, 2 runs (80 atoms): 20 min (6 k-points, 6 steps) and 58 min (8 k-points, 11 steps) on 16 vCPUs (Intel Xeon).", "VASP, SCAN relaxation (80 atoms, 40 k-points, 4 steps): 51 min on 32 vCPUs (AMD EPYC).", "VASP, SCAN relaxation, unconverged (80 atoms, 6 k-points, 26 steps): 2.0 h on 16 vCPUs (AMD EPYC).", "VASP, SCAN single point with band energies (80 atoms, 18 k-points, bands at 130 k-points): 2.9 h on 16 vCPUs (AMD EPYC).", "Together these used 135 vCPU-hours."]}}